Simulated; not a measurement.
{"formula": "C6H14N2", "space_group": "P2_1/c", "property": "relaxed structure and formation energy", "method": {"name": "r²SCAN+rVV10", "program": "dft", "known_error": "On molecular and organic crystals with hydrogen in our tests, none with a Hubbard U, it put 14 formation energies 0.1 eV per atom below their measured enthalpies, and made volumes 5% too small, on average. Its competing phases and elements may have used any of our builds. Put on one zero, their energies agreed within 0.13 meV per atom in nine of ten, but about one magnetic run in fifty ended in another state."}, "notes": ["The hull is built from a list of measured and predicted phases of these elements, in the same method. Most of those were relaxed by a learned potential and then loosely by DFT, which in a few left the potential's cell as it was.", "The formation energy leaves out zero-point energy, which matters with so much hydrogen.", "The cohesive energy is relative to free atoms, and not to free molecules.", "An organic compound can lie far above the hull and still keep, since its bonds change only over high barriers.", "The groups are judged by their atoms' distances, and leave out bonds to metals.", "A label such as C1 counts that element's sites, in the structure's order.", "The formation energy is relative to graphite, H₂ molecules and N₂ molecules.", "In a crystal of molecules, the gap in r²SCAN+rVV10 was typically 35 to 45% narrower than by G₀W₀ in our tests."], "caution": "Some of these results are doubtful; see the notes after them.", "values": {"formation_energy_eV_per_atom": -0.128, "energy_above_hull_meV_per_atom": 122, "cohesive_energy_eV_per_atom": 4.15, "band_gap_eV": 4.87, "gap_is_direct": false, "least_direct_gap_eV": 4.89, "density_g_per_cm3": 1.15, "volume_Å3_per_atom": 7.47, "magnetic_order": "none", "covalent_groups_of_non_metals_per_formula_unit": {"C6H14N2": 1}, "dimensions_of_bonding": 0, "is_polar": false, "nearest_neighbours_Å": {"C–H": 1.09, "C–N": 1.45}, "neighbours": {"C1 and C2": "2 H at 1.09 to 1.11 Å (108° apart), 1 N at 1.46 Å and 1 C at 1.51 Å (N–C–C 111°)", "C3": "3 H (2 at 1.09 and 1 at 1.11 Å) and 1 N at 1.45 Å", "H1, H2, H3, H4, H5, H6 and H7": "1 C at 1.09 to 1.11 Å", "N": "3 C (1 at 1.45 and 2 at 1.46 Å)"}, "lowest_mixture_of_other_formulas": [{"formula": "CH4", "space_group": "I-43m", "share_of_atoms": 0.455, "formation_energy_eV_per_atom": -0.258, "structure_is_from": "the Materials Project"}, {"formula": "NH3", "space_group": "P2_13", "share_of_atoms": 0.364, "formation_energy_eV_per_atom": -0.365, "structure_is_from": "the Materials Project"}, {"formula": "C", "share_of_atoms": 0.182}], "energy_above_that_mixture_meV_per_atom": 122}, "measured": ["Measured at 220 K: a = 5.808 Å, b = 10.930 Å, c = 5.758 Å and β = 99.90° (Parkin and Parsons, Acta Crystallographica E, 2002; COD 2201715). The relaxed volume is 8.7% smaller. In the measured cell, the relaxed fractional coordinates put every atom but H within 0.07 Å of its measured place, and every H within 0.26 Å. A measured place of H is often rough, above all where it was found with X-rays, which hardly see H and put it too near the atom that it is bonded to.", "Measured: volume 8.56 Å³/atom (170 K, diffraction)."], "structure": {"cell": {"a": 5.717, "b": 10.753, "c": 5.405, "beta": 98.48}, "sites": [["C", "4e", 0.0583, 0.1143, 0.3981], ["C", "4e", 0.2129, 0.0543, 0.6171], ["C", "4e", 0.3314, 0.6372, 0.3233], ["H", "4e", 0.0743, 0.2156, 0.4112], ["H", "4e", 0.1201, 0.0852, 0.2221], ["H", "4e", 0.1619, 0.0907, 0.7933], ["H", "4e", 0.2808, 0.603, 0.5011], ["H", "4e", 0.3086, 0.7381, 0.3186], ["H", "4e", 0.3985, 0.0788, 0.6146], ["H", "4e", 0.5178, 0.615, 0.3235], ["N", "4e", 0.1891, 0.5806, 0.1077]], "relaxed_in": "r²SCAN+rVV10", "before_relaxation": {"source": "a measured one from the Crystallography Open Database", "space_group": "P2_1/c", "cell": {"a": 5.808, "b": 10.93, "c": 5.758, "beta": 99.9}, "sites": [["C", "4e", 0.0636, 0.1108, 0.4058], ["C", "4e", 0.2093, 0.0518, 0.6179], ["C", "4e", 0.3206, 0.6378, 0.3157], ["H", "4e", 0.0836, 0.1997, 0.416], ["H", "4e", 0.1175, 0.0827, 0.2626], ["H", "4e", 0.1615, 0.0833, 0.7617], ["H", "4e", 0.2725, 0.6058, 0.4571], ["H", "4e", 0.2967, 0.7256, 0.3085], ["H", "4e", 0.3741, 0.0728, 0.6229], ["H", "4e", 0.4847, 0.6198, 0.3192], ["N", "4e", 0.1821, 0.5808, 0.109]]}}, "notes_on_the_results": {"notes": ["DFT reaches this structure both by itself and after a learned potential has taken the relaxation's first steps. No distortion of lower symmetry was looked for, except any that an order of spins or orbitals brings, so the crystal may be unstable against one.", "Its volume ends 9% smaller and its cell's c ends 6% shorter than in the measured structure from which it began. The calculation leaves out thermal and zero-point expansion.", "The strongest bonds, judged by their lengths, form separate C₆H₁₄N₂ groups, and the shortest contact between those is H–H at 2.14 Å. Between atoms other than H it is C–N at 3.55 Å.", "Learned potentials relaxed some other structures of this formula and put them higher, and DFT didn't calculate them, so one may still be lower.", "The relaxed crystal is itself among the listed phases, and the Materials Project or the COD lists a sample in its space group.", "No moments survive from a start with parallel spins.", "The band gap is indirect, from the zone-boundary point k = (0, 0, 0.5) to a point near k = (0.1, 0, 0.4). At their nearest, the two edges' k-points lie 0.14 Å⁻¹ apart. The least direct gap lies at a point near k = (0.05, 0, 0.45). Here k is in the reciprocal axes of the conventional cell."]}, "run_times": {"relaxation_and_ground_state": ["The learned potential PET-MAD, first guess at the structure, which DFT may not use (44 atoms): 24 s on 4 vCPUs (AMD EPYC).", "r²SCAN+rVV10 single point, 2 runs (44 atoms, spin-polarised): 5 s (36 k-points) and 9 s (24 k-points) on 16 vCPUs (AMD EPYC).", "r²SCAN+rVV10 relaxation, 4 runs (44 atoms): from 8 s (112 k-points, 2 steps) to 11 s (24 k-points, 11 steps) on 16 vCPUs (AMD EPYC), summing to 37 s.", "r²SCAN+rVV10 single point with band energies, 3 runs (44 atoms, 32 k-points): from 6 s (bands at 10 k-points) to 10 s (bands at 96 k-points) on 16 vCPUs (AMD EPYC), summing to 23 s.", "Together these used 21 vCPU-minutes."]}}